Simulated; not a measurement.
{"formula": "Cu6Zn5Al", "space_group": "Cmmm", "property": "optical response and colour of a metal", "method": {"name": "r²SCAN", "program": "dft", "known_error": "In our tests on 21 metals, its reflectance near 633 nm missed the measured one by 4 percentage points in the median, but by 19 to 28 in copper, TiN and AuAl₂, and in an earlier test by 38 in VN."}, "notes": ["The spectrum is that of independent particles, without local fields or spin–orbit coupling. The free electrons' damping isn't calculated, but taken as 0.1 eV. The transitions between bands are smeared by 0.1 eV, and their lifetimes, which would smooth peaks and dips, are left out.", "A reflectance is a flat surface's at normal incidence, and the colour is that of its mirror reflection in daylight. They and ε are means over polarisations. The film is free-standing and has that mean ε, and the sunlight is AM1.5G. The sphere is far smaller than the wavelength, and a value for a range is a mean over photon energy. The dip is the lowest clear local minimum from 390 to 750 nm, and its place is only rough.", "r²SCAN puts the filled d bands of Cu too high, so any transitions from them begin too low, in a true metal by some tenths of an eV.", "The lowest plasmon is taken as the first energy at which ε₁ rises through zero with an ε₂ under 2, or under 5 if that zero is sharp. The strongest peak of energy loss can lie far higher."], "values": {"unscreened_plasma_energy_of_free_electrons_eV": 8.81, "least_unscreened_plasma_energy_over_polarisations_eV": 8.61, "polarisation_of_plasmon_and_onset": "none, as they are those of the mean ε", "lowest_plasmon_eV": 2.22, "interband_onset_eV": null, "width_of_clear_window_above_plasmon_eV": 0.0, "reflectance_percent": {"450 nm": 51, "550 nm": 26, "633 nm": 88, "650 nm": 91}, "permittivity_at_633_nm": {"ε1": -9.8, "ε2": 2.2}, "dip_in_reflectance": {"wavelength_nm": 550, "reflectance_percent": 26}, "interband_ε2": {"0.5 eV": 25, "0.75 eV": 6.2, "1 eV": 2.5, "1.25 eV": 1.3, "1.5 eV": 0.87, "2 eV": 1.3, "3 eV": 15, "5 eV": 4.9}, "plasmonic_quality_−ε1/ε2_at_633_nm": 4.4, "colour_CIELAB": {"L*": 75, "a*": 36, "b*": -2, "C*": 36}, "sunlight_absorbed_by_an_opaque_piece_percent": 21, "daylight_through_a_10_nm_film_percent": 57, "width_of_hyperbolic_range_eV": 0.0, "absorption_of_a_small_sphere_in_water_um2_per_um3": {"400 to 700 nm": 22, "700 to 1350 nm": 0.66}, "mean_interband_ε2_from_800_to_2500_nm": 4.8}, "structure": {"cell": {"a": 4.15, "b": 12.443, "c": 5.81}, "sites": [["Cu", "4k", 0, 0, 0.25], ["Cu", "8n", 0, 0.3333, 0.2501], ["Zn", "2b", 0.5, 0, 0], ["Zn", "4i", 0, 0.1669, 0], ["Zn", "4j", 0, 0.1667, 0.5], ["Al", "2c", 0.5, 0, 0.5]], "relaxed_in": "r²SCAN", "starting_structure": "a calculated one from the Alexandria database"}, "ground_state": {"method": "r²SCAN", "program": "dft", "energy_above_hull_meV_per_atom": 14, "magnetic_order": "none"}, "notes_on_the_results": {"notes": ["The free electrons' plasma energy is 8.81 eV (9.0 along a, 8.8 along b and 8.6 along c). With the transitions between bands, the lowest plasmon lies at 2.22 eV, where the mean ε₁ rises through zero and ε₂, with the free electrons' part, is 4.0. With such a loss a zero counts only if its width is under a fifth of its energy, and this one's width is 0.21 eV, which depends on the assumed damping. By axis, the lowest plasmons are: 2.23 eV along a, 2.21 eV along b and 2.22 eV along c.", "Up to 8 eV, the mean ε₂ of the transitions between bands has a local peak of 15 at 2.9 eV. It is already over 1 at 0.3 eV, the lowest energy that is looked at, so no onset is given. But it falls under 1 higher up. Counting only energies below 5 eV, it stays there longest from 1.41 eV, and that stretch ends at 1.91 eV. It is over 1 at the plasmon, so no clear window, in which it would stay under 1, opens there.", "At 633 nm, depending on the polarisation, it reflects 83% along a, 89% along b and 93% along c, a contrast of 9 points by the unrounded values.", "Between 0.5 and 5 eV, a small sphere of it in water absorbs with its most prominent peak at 2.14 eV, where its cross-section for each volume is 95 μm² per μm³ and ε is −3.6 + 1.5i for the polarisation that absorbs most. The sphere's plasmon needs ε₁ near −3.5 and a small ε₂.", "From 2.62 eV to 2.73 eV, ε₁ is negative for one polarisation and positive for another. But to count as hyperbolic it has to be larger in size than ε₂ in both, and no such range is 0.05 eV wide. Within that stretch it comes nearest at 2.67 eV, where ε is −0.77 + 16i along a, −0.52 + 15i along b and 0.82 + 15i along c."]}, "run_times": {"this_property": ["r²SCAN single point with independent-particle optics (12 atoms, 384 k-points, 139 bands, k·p interpolation between the k-points): 2.2 min on 4 vCPUs (AMD EPYC)."]}}